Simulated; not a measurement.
{"formula": "TeO2", "space_group": "P4_12_12", "property": "point defect", "of": {"defect": "Ni on Te's site"}, "method": {"name": "r²SCAN supercell at one k-point, searched from several starting structures in PBEsol, corrected for its size, and set against HSE06's band edges", "program": "VASP 6.6.1, with our DFT code for the band edges and the permittivity, and pydefect 0.10.1 for the correction", "known_error": "Twenty-nine levels of Ti to Cu, nearly all in tetrahedral semiconductors, were 0.2 eV from measured ones on average, but both in gaps of over 3.5 eV were 0.8 too high; formation energies were 0.5 eV off for Schottky and Frenkel pairs, nearly all in halides, and a like calculation of neutral oxygen vacancies was 0.8 eV off."}, "notes": ["Charges from +4 to −4 were calculated, in a supercell of 48 atoms whose images lie 9.7 Å apart. There, at one mean-value k-point, away from Γ, VASP relaxed 60 defect structures with PBEsol, and then, with r²SCAN, the best at each charge that the defect held. A relaxation stops, often at its first step in the second functional, once it is predicted to gain under 4 meV more in the first or 8 meV in the second, and that gain is counted. One that runs out of steps may have up to 50 meV left. The size correction (after Kumagai and Oba) uses a static permittivity of 20 to 24 by axis.", "The band edges are HSE06's, by our DFT code, 4.2 eV apart. Aligned by the mean electrostatic potential, HSE06's valence-band top lies 0.50 eV below r²SCAN's, and its conduction-band bottom 0.25 eV above r²SCAN's, whose gap is 3.40 eV with the supercell's settings. These values leave out spin–orbit coupling, which narrows the ground state's gap by 0.09 eV. Unless it is said below, a deep level stays put while those edges move, so its depth changes by that edge's shift.", "Where Ni has a partly filled d or f shell, its levels are less sure, since r²SCAN misplaces such a shell.", "Only the nearest neighbours are listed, so longer bonds may be left out.", "The remaining notes are on the crystal's structure and ground state.", "The gap in r²SCAN is typically 20 to 30% too narrow, by our tests."], "caution": "Some of these results are doubtful; see the notes after them.", "values": {"stable_charges": null, "transition_levels": null, "formation_energy_with_fermi_level_at_valence_band_top_eV": null, "formation_energy_with_fermi_level_in_mid_gap_eV": null}, "structure": {"cell": {"a": 4.845, "c": 7.704}, "sites": [["Te", "4a", 0.0299, 0.0299, 0], ["O", "8b", 0.1389, 0.262, 0.184]], "relaxed_in": "r²SCAN", "starting_structure": "a calculated one from the Materials Project"}, "ground_state": {"method": "r²SCAN", "program": "our DFT code", "energy_above_hull_meV_per_atom": 0, "magnetic_order": "none"}, "notes_on_the_results": {"notes": ["The defect's levels aren't settled, since at a charge of +4 the whole cell rearranged. Started from the same rearrangement, the perfect supercell gains nothing that matters in PBEsol, so the rearrangement is the defect's own, and reaches too far for this cell.", "The study goes on without counting those runs of the defect, so none of the numbers below is settled. That leaves no calculated state at a charge of +4, though one there may be stable. It may lie far lower, so any formation energy below may be far too high, and any charge beyond those that were calculated is a guess. As the Fermi level rises through the gap, the defect's charge goes from +3 to +2, then 0, then −1, then −2, then −3. (+3/+2) lies 0.35 eV above the valence-band top and 3.81 eV below the conduction-band bottom. (+2/0) lies 0.72 eV above the valence-band top and 3.44 eV below the conduction-band bottom. It takes more than one electron at once (negative U), and there the charge +1 lies 0.19 eV higher. (0/−1) lies 0.73 eV above the valence-band top and 3.43 eV below the conduction-band bottom. (−1/−2) lies 1.18 eV above the valence-band top and 2.98 eV below the conduction-band bottom. (−2/−3) lies 3.55 eV above the valence-band top and 0.60 eV below the conduction-band bottom. At a charge of +3 the hole has a wide orbital made of the band's own states, so that hole's energy is counted from the valence-band top, and moves with it from r²SCAN to HSE06.", "At a charge of −2, with two unpaired electrons and 86% of the atoms' spin on one Ni, it has 4 O at 1.91 to 2.02 Å, where Te had 4 O at 1.88 to 2.13 Å, and lies 0.3 Å off the site. At a charge of −3, with one unpaired electron and 88% of the atoms' spin on one Ni, it has 4 O at 1.93 to 2.08 Å, where Te had 4 O at 1.88 to 2.13 Å, and lies 0.8 Å off the site. At a charge of −1, with one unpaired electron and 78% of the atoms' spin on one Ni, it has 4 O at 1.83 to 1.91 Å, where Te had 4 O at 1.88 to 2.13 Å, and lies 0.5 Å off the site. At a charge of 0, with two unpaired electrons and 54% of the atoms' spin on one Ni, it has 4 O at 1.77 to 1.92 Å, where Te had 4 O at 1.88 to 2.13 Å, and lies 0.5 Å off the site. At a charge of +2, it has 5 O at 1.78 to 2.23 Å, where Te had 4 O at 1.88 to 2.13 Å, and lies 0.9 Å off the site, and one O atom has moved 1.2 Å towards the defect's site.", "Formation energy, not settled: 1.27 eV with the Fermi level in mid-gap (1.73 eV at the valence-band top and −3.48 eV at the conduction-band bottom), under the conditions of growth that favour the defect most, with chemical potentials, counted from the elements at 0 K, of −1.50 eV for Ni and −0.97 eV for Te, in equilibrium with O₂ gas at 1000 K and 1 bar and solid Ni₂Te₃O₈ from the Materials Project. Where the energy is below zero, the defect would form until it had moved the Fermi level.", "At a charge of −1 the defect can capture an electron from the conduction-band bottom, which frees 2.98 eV. Its luminescence isn't settled, since its levels aren't, so these numbers are only for information. The atoms then move, by 3.0 amu^½ Å in mass-weighted distance, and give 0.97 eV to phonons, so the emission peaks at 2.01 eV. Of that relaxation, 0.41 eV is the correction for the cell's size, mostly for the ions' polarisation beyond it. The motion and its forces are only those within the cell. By the forces that set off that motion, the phonons' mean energy is 63 meV, and so the Huang–Rhys factor is 15. That makes the band 0.58 eV wide at half its height in the cold, and 0.64 eV at 300 K. The two states' parabolas cross 1.0 eV up, which is the classical barrier to capture without light. Any error in HSE06's gap passes into these energies.", "These further numbers aren't settled. A state at a charge of +4 isn't counted, since the whole cell rearranged. If it is counted, then by r²SCAN's own states, at +4, +3, +2, +1, 0, −1, −2, −3 and −4, (+4/−1) lies 0.80 eV above the valence-band top.", "Another form of this crystal is 1 meV per atom lower, so this one may be unstable to a distortion that this supercell can't hold.", "The remaining notes are on the crystal's structure and ground state.", "The crystal's relaxation began in space group P2_12_12_1 with 12 atoms in the primitive cell, and ended within 0.03 Å of the higher symmetry of space group P4_12_12."]}, "run_times": {"this_property": ["Our DFT code, r²SCAN single point, 2 runs (12 atoms): 14 s (75 k-points) and 18 s (216 k-points) on 4 vCPUs (AMD EPYC).", "Our DFT code, HSE06 single point with band energies (12 atoms, 32 k-points, bands at 3 k-points): 34 s on 16 vCPUs (AMD EPYC).", "Our DFT code, r²SCAN single point with band energies (12 atoms, 96 k-points, bands at 4 k-points): 7 s on 4 vCPUs (AMD EPYC).", "Our DFT code, r²SCAN DFPT Γ-point phonons, permittivity and Born charges with their ground state (12 atoms, 75 k-points, further k-points of its own for the field's response): 28 s on 16 vCPUs (AMD EPYC).", "pydefect, finite-size charge corrections, 65 runs: 1 to 3 s each on 4 vCPUs (AMD EPYC), summing to 2.6 min.", "Its runs, timed or not, include those on the perfect crystal, and any on an element, but not those behind its hull of competing phases."]}}